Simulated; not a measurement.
{"formula": "SrY2PtO6", "space_group": "P2_1/c", "property": "electric field gradients and quadrupole couplings", "method": {"name": "r²SCAN", "program": "dft", "known_error": "In our tests on 74 crystals, 83 quadrupole couplings of various elements lay typically 10% from the measured ones, and within 25% four times in five, though small ones can be far off."}, "notes": ["The gradients are for atoms at rest. Vzz is the tensor's principal value of largest size. A coupling is the size of eQVzz/h, for the isotope's tabulated quadrupole moment Q (Stone, IAEA, INDC(NDS)-0833, 2021). A site's number counts its element's sites in the structure's order.", "Spin–orbit coupling is left out, which can move the gradients at and beside Pt. In our tests it moved some heavy elements' by next to nothing, and Bi's in Bi₂Se₃ by over half.", "The remaining notes are on the crystal's structure and ground state.", "In our tests on compounds of Rh, Ir, Pd, Pt or Au with oxygen or a halogen, the gap in r²SCAN was typically 30 to 50% narrower than HSE06's, which may itself be too wide.", "With spin–orbit coupling a gap in r²SCAN is usually too narrow, so it needn't be nearer the real one than the gap without."], "caution": "The crystal's structure or ground state is in some doubt; see the notes after the results.", "values": {"sites": {"Sr": {"Vzz_1e21_V_per_m2": -15.1, "asymmetry": 0.52, "isotope": "87Sr", "quadrupole_coupling_size_MHz": 111, "highest_NQR_line_MHz": 18.1}, "Y": {"Vzz_1e21_V_per_m2": -9.96, "asymmetry": 0.78}, "Pt": {"Vzz_1e21_V_per_m2": null}, "O1": {"Vzz_1e21_V_per_m2": 10.4, "asymmetry": 0.04, "Vzz_axis": "towards a neighbouring Pt", "isotope": "17O", "quadrupole_coupling_size_MHz": 6.47, "highest_NQR_line_MHz": 1.94}, "O2": {"Vzz_1e21_V_per_m2": 10.5, "asymmetry": 0.21, "Vzz_axis": "towards a neighbouring Pt", "isotope": "17O", "quadrupole_coupling_size_MHz": 6.48, "highest_NQR_line_MHz": 1.93}, "O3": {"Vzz_1e21_V_per_m2": 10.9, "asymmetry": 0.2, "Vzz_axis": "towards a neighbouring Pt", "isotope": "17O", "quadrupole_coupling_size_MHz": 6.74, "highest_NQR_line_MHz": 2.01}}}, "structure": {"cell": {"a": 5.551, "b": 6.01, "c": 9.994, "beta": 124.19}, "sites": [["Sr", "2a", 0, 0, 0], ["Y", "4e", 0.2284, 0.0373, 0.7188], ["Pt", "2d", 0.5, 0, 0.5], ["O", "4e", 0.1468, 0.1233, 0.2887], ["O", "4e", 0.2076, 0.6568, 0.0233], ["O", "4e", 0.457, 0.2382, 0.1195]], "relaxed_in": "r²SCAN", "starting_structure": "a guess, made by putting other elements into a known structure and scaling its cell"}, "ground_state": {"method": "r²SCAN", "program": "dft", "energy_above_hull_meV_per_atom": 126, "magnetic_order": "none"}, "notes_on_the_results": {"notes": ["In 10²¹ V/m², Vzz comes out as −10.1 (asymmetry 0.60) at Pt. That isn't given as a value, since it's what is left of large parts that cancel, on which our codes have disagreed.", "By Löwdin's projections, O1's p orbital along the axis of Vzz holds 1.50 electrons, and the two across it 1.74 each on average; O2's p orbital along the axis of Vzz holds 1.51 electrons, and the two across it 1.74 each on average; O3's p orbital along the axis of Vzz holds 1.50 electrons, and the two across it 1.75 each on average. These counts move charge from anions to cations, so they compare only between sites with like neighbours, and to about 0.03 electron. In our tests such counts followed large changes of a gradient, but not always those of about 10%.", "The remaining notes are on the crystal's structure and ground state.", "The crystal's relaxation moved far from the starting structure."]}, "run_times": {"this_property": ["r²SCAN single point with electric field gradients (20 atoms, 140 k-points): 12 s on 16 vCPUs (AMD EPYC).", "r²SCAN single point (20 atoms, 140 k-points): 12 s on 16 vCPUs (AMD EPYC).", "Together these used 6.4 vCPU-minutes."]}}